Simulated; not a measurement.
{"formula": "CsCl", "space_group": "Pm-3m", "property": "sound speeds, the Debye temperature, and rough estimates of the thermal conductivity", "method": {"name": "Christoffel's equation for sound, starting from the crystal as relaxed in rVV10", "program": "VASP 6.6.1", "run_in": "rVV10", "by_quantity": ["Debye temperature, longitudinal speed of sound, transverse speed of sound: rVV10, from the elastic constants"], "in_general": "The elastic constants, from strained cells in the ground state's own method, give the speeds and the Debye temperature. Cahill's model gives the conductivity of a glass, and Slack's formula a rough one for the crystal, with no scattering calculated and the anharmonicity guessed from Poisson's ratio. In our test on 51 measured crystals, with r²SCAN's elastic constants, Slack's was typically off by a factor of 2.6, either way. The ground state's own program gives the stresses. Our own scripts fit the elastic constants to them, and apply the published formulas."}, "structure": {"cell": {"a": 4.097}, "sites": [["Cs", "1a", 0, 0, 0], ["Cl", "1b", 0.5, 0.5, 0.5]], "relaxed_in": "rVV10", "starting_structure": "a measured one from the Crystallography Open Database"}, "values": {"longitudinal_sound_speed_of_a_polycrystal_in_km/s": 3.06, "shear_sound_speed_of_a_polycrystal_in_km/s": 1.73, "Debye_mean_of_the_sound_speeds_in_km/s": 1.92, "highest_sound_speed_in_any_direction_in_km/s": 3.16, "lowest_sound_speed_in_any_direction_in_km/s": 1.65, "acoustic_impedance_of_a_polycrystal_in_MRayl": 12.4, "Debye_temperature_from_the_elastic_constants_in_K": 176, "least_lattice_thermal_conductivity_at_300_K_by_Cahill's_model_in_W/(m_K)": 0.34, "lattice_thermal_conductivity_at_300_K_by_Slack's_formula_in_W/(m_K)": 4.0}, "notes_on_the_results": {"notes": ["Sound, from the elastic constants by VASP's rVV10: in a polycrystal 3.06 km/s lengthwise and 1.73 in shear, from a bulk modulus of 21.8 GPa, a shear modulus of 12.2 GPa and a density of 4.06 g/cm³. Its acoustic impedance is 12.4 MRayl.", "The three waves' speeds in km/s are 3.16, 1.65 and 1.65 along a. Over all directions they range from 1.65 to 3.16.", "Debye temperature: 176 K, from a mean speed of 1.92 km/s, which is over the single crystal's directions and weights the slowest waves most.", "Cahill's model gives 0.34 W/(m K) at 300 K for the conductivity that its lattice would have as a glass, which is roughly the least that it could have.", "Slack's formula gives 4 W/(m K) at 300 K, for 2 atoms in the primitive cell and a Grüneisen parameter of 1.57, which is only guessed from Poisson's ratio, 0.26. No scattering of phonons was calculated."]}, "run_times": {"this_calculation": ["The learned potential PET-OMat, finite-difference Hessian to precondition DFT's relaxation, 2 runs (2 atoms): 1 s each on 4 vCPUs (AMD EPYC).", "VASP, rVV10 relaxation in a fixed cell for the elastic constants, 2 runs (2 atoms, 256 k-points, 1 step): 14 to 15 s each on 16 vCPUs.", "Together these used 7.9 vCPU-minutes."]}}